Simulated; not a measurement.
{"formula": "Sr2Cu", "space_group": "C2/m", "property": "magnetic moments under pressure", "method": {"name": "r²SCAN+rVV10, from cells of slightly less and more volume with the shape and atoms relaxed, at 0 K", "program": "dft", "known_error": "In our tests of r²SCAN on three strongly magnetic metals, the net moment's fall with pressure was within 12% of the measured one in two of them, but three times too small in YFe₂, and in 29 crystals whose d ln m/d ln V was 1 or more, another meta-GGA found no magnetic order in half, and typically differed by a factor of two in the rest."}, "notes": ["Its molecules, chains or layers are only weakly bound to one another, so the modulus, and any slope per GPa, is rough."], "caution": "The crystal's structure or ground state is in some doubt; see the notes after the results.", "structure": {"cell": {"a": 15.657, "b": 4.316, "c": 6.83, "beta": 100.47}, "sites": [["Sr", "4i", 0.0869, 0, 0.2868], ["Sr", "4i", 0.3402, 0, 0.1949], ["Cu", "4i", 0.2618, 0, 0.5866]], "relaxed_in": "r²SCAN+rVV10", "starting_structure": "a calculated one from the Alexandria database"}, "values": {"log_moment_slope_with_log_volume": -0.39, "hydrostatic_bulk_modulus_GPa": 15.8}, "ground_state": {"method": "r²SCAN+rVV10", "program": "dft", "energy_above_hull_meV_per_atom": 11, "magnetic_order": "ferromagnetic"}, "notes_on_the_results": {"notes": ["With 2% less and more volume (steps of 0.02 in ln V), and the shape and atoms relaxed, in the same magnetic order, the pressure changes by +0.33 and −0.30 GPa, which is a bulk modulus of 15.8 GPa. Each 1% of volume changes a by 0.24%, b by 0.15% and c by 0.59%, and the angles too.", "The integral of the spin density's size, which is 0.22 μB per atom, changes by +0.69% when squeezed and by −0.86% when stretched, so d ln m/d ln V is −0.39. The net moment changes by −0.006 and +0.005 μB per formula unit.", "The remaining notes are on the crystal's structure and ground state.", "DFT often gives a metal weak moments that the real one lacks, so this one's may not be real."]}, "run_times": {"this_property": ["r²SCAN+rVV10 relaxation in a fixed cell, 7 runs (6 atoms, 432 k-points, spin-polarised): from 30 s (1 step) to 59 s (4 steps) on 16 vCPUs (AMD EPYC), summing to 5.5 min."]}}